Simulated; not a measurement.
{"material": "amorphous Si₅₈Ca₄₂ oxynitride with 18% N", "nominal_atomic_percent": {"Ca": 17.15, "N": 10.65, "O": 48.52, "Si": 23.68}, "how_its_cells_were_made": "The learned potential PET-MAD-S 1.6 cooled 6 melts of about 100 atoms (starting temperature 3700 to 4200 K) at 82 to 93 K/ps, with its pressure corrected to DFT's, to 45% of their starting temperature, and then to 300 K in a few ps. VASP, in r²SCAN+rVV10 without spin, then relaxed each glass's atoms and volume at 0 K. Springs kept the hot anions from pairing. So fast a quench leaves more disorder than a real glass has, and the composition may really crystallise or unmix.", "cell": "Number 4 of 6. One cell's values scatter about the glass's.", "atoms_in_the_cell": {"Ca": 17, "N": 10, "O": 48, "Si": 23}, "structure": {"method": "A learned potential's quench, last relaxed in r²SCAN+rVV10 by our DFT code.", "cubic_cell_side_angstrom": 11.036, "positions_angstrom": {"Ca": [[6.9, 3.65, 1.1], [1.9, 8.1, 4.19], [0.78, 2.54, 10.38], [4.31, 2.03, 0.62], [6.41, 0.41, 6.35], [1.23, 3.12, 7.03], [0.25, 5.73, 1.47], [2.79, 7.92, 10.53], [5.98, 9.54, 0.9], [4.48, 4.58, 7.81], [9.4, 4.28, 9.1], [3.11, 4.76, 4.3], [7.84, 0.89, 3.4], [6.74, 7.43, 8.21], [10.74, 8.17, 9.55], [1.05, 10.4, 7.19], [0.99, 2.09, 3.52]], "N": [[3.88, 9.95, 10.13], [4.71, 7.1, 0.78], [8.57, 0.37, 9.75], [0.25, 6.08, 6.39], [1.76, 10.4, 1.0], [1.58, 6.7, 8.78], [10.55, 2.29, 8.44], [6.54, 4.98, 6.54], [7.28, 4.93, 4.09], [2.34, 8.12, 6.57]], "O": [[6.37, 8.95, 9.79], [5.9, 2.21, 2.62], [10.12, 9.83, 0.29], [6.34, 2.0, 10.5], [5.75, 8.32, 2.87], [6.47, 7.48, 5.23], [5.84, 0.21, 8.62], [1.13, 3.88, 4.94], [1.92, 1.45, 5.66], [6.64, 10.21, 4.47], [2.57, 1.3, 10.31], [4.86, 8.93, 7.7], [0.2, 3.36, 1.67], [3.79, 6.57, 3.48], [3.28, 2.68, 3.01], [10.98, 9.25, 2.78], [7.84, 10.83, 1.32], [1.28, 9.99, 9.43], [10.17, 8.5, 7.16], [0.72, 9.87, 5.12], [9.69, 11.03, 7.18], [2.56, 10.89, 3.65], [7.6, 9.39, 7.09], [4.92, 4.27, 0.48], [4.42, 8.89, 5.04], [8.73, 3.07, 2.63], [3.32, 10.59, 6.46], [4.99, 3.56, 4.78], [0.29, 4.84, 10.29], [7.76, 1.82, 8.03], [8.94, 3.53, 0.08], [3.22, 8.72, 2.34], [10.24, 0.65, 3.67], [9.28, 6.5, 8.44], [9.23, 9.64, 4.93], [4.53, 1.09, 4.79], [5.01, 5.96, 9.41], [2.33, 3.93, 8.88], [9.98, 1.31, 0.88], [8.7, 6.67, 5.87], [9.84, 4.61, 4.51], [2.75, 5.58, 10.91], [7.18, 2.3, 5.28], [9.14, 5.59, 2.1], [0.92, 6.12, 3.68], [4.39, 0.01, 1.71], [2.86, 5.42, 6.55], [0.68, 7.89, 0.61]], "Si": [[3.05, 10.34, 2.16], [9.05, 0.06, 0.32], [1.72, 5.25, 9.63], [0.26, 5.23, 4.85], [3.04, 0.47, 5.11], [0.38, 9.37, 1.21], [7.04, 1.11, 9.38], [1.86, 6.6, 7.11], [5.17, 9.79, 9.12], [10.57, 10.19, 4.12], [3.72, 8.98, 6.51], [9.33, 1.17, 8.34], [7.25, 6.07, 5.41], [6.59, 3.79, 5.26], [9.74, 2.88, 1.31], [9.87, 6.85, 6.97], [4.47, 5.69, 10.94], [9.06, 9.62, 6.56], [4.39, 7.48, 2.35], [8.77, 4.66, 3.31], [2.4, 10.74, 10.37], [5.94, 8.79, 4.42], [4.71, 2.32, 3.68]]}}, "density": {"method": "The volume that VASP's r²SCAN+rVV10 gave after the learned potential's quench.", "known_error": "It was 4% from the measured density (root mean square) in 45 oxide glasses and dense films.", "g_per_cm3": 2.76}, "thermal_conductivity": {"method": "Calculated by the harmonic theory of Allen and Feldman, in r²SCAN+rVV10 without spin, by our plane-wave PAW DFT code. That relaxed the cell's atoms again at its volume, to 0.003 eV/Å, and found its force constants by perturbation theory, at 500 eV and Γ. They were interpolated to 4×4×4 wavevectors, with the long-ranged forces of the Born charges. A mode's diffusivity sums its couplings to the others by the heat flux, and we gave that sum's delta function a Gaussian's standard deviation of 1.3 meV, which is four spacings of the lower half of the modes. The modes have Bose–Einstein statistics, and the structure is frozen at every temperature. Anharmonicity, the long free paths of sound waves, any electrons' heat and a film's interfaces are left out.", "known_error": "It usually reads low, and it failed its check on films. For about 55 bulk oxide glasses at room temperature, it gave a median 0.8 of the measured value, and 0.65 to 1.1 for eight in ten. About a quarter of those were measured as diffusivities, which we multiplied by our own heat capacities. For 19 oxide and nitride films the median was 0.8 too, but that range was 0.5 to 1.6, and it predicted the changes between one laboratory's films no better than assuming none. In–Zn and In–Ga–Zn oxides read 0.45 to 0.75, and no oxide of Hf or Zr could be checked. Other temperatures are nearly unchecked, and the cold values can be much lower still, as Si₃N₄'s was at 100 K.", "at_300_k_w_per_m_k": 0.885, "along_x_y_and_z_at_300_k_w_per_m_k": [0.835, 0.864, 0.958], "by_temperature_w_per_m_k": {"100 K": 0.453, "150 K": 0.631, "200 K": 0.748, "250 K": 0.828, "300 K": 0.885, "400 K": 0.96, "500 K": 1.0, "600 K": 1.03}}, "dielectric_response": {"method": "Perturbation theory in r²SCAN+rVV10 by our DFT code, on a shifted 2×2×2 mesh, with the ions' part from the harmonic modes at Γ. One soft mode can dominate that part in a cell.", "known_error": "These weren't themselves checked against measurements. In 356 oxide cells both constants were a median 2% above those of a method in VASP, whose static constant erred by about 25% against measured oxides. That one was 1.6 to 1.8 times too high for five of nine films with much La or Zr, and only 0.4 to 0.6 of the four highest measured constants, those of Nb₂O₅, SrTa₂O₆, LaLuO₃ and a bismuth borate.", "electronic_dielectric_constant": 2.83, "static_dielectric_constant": 8.5, "mean_born_charges_e": {"Ca": 2.35, "N": -2.13, "O": -1.85, "Si": 3.04}}, "run_times": ["r²SCAN+rVV10 relaxation, perturbation theory with a field and Allen–Feldman sums in our DFT code (98 atoms): 446 s on 16 vCPUs (AMD EPYC)."]}